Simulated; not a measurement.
{"material": "amorphous Al₂O₃ on InGaP₂", "family": "amorphous insulators on silicon, germanium and other cubic channels", "design": {"channel": "InGaP2", "host": "Al", "guest": null, "share": 0.5, "nitrogen": 0}, "what": "one periodic stack of amorphous Al₂O₃ and InGaP₂(001), with two interfaces", "formula": "Al62Ga24In24O105P40", "method": "A stack is periodic, with two abrupt interfaces on InGaP₂(001), and has no native oxide, interlayer, hydrogen or fixed charge. Both of the channel's faces end in Ga and In. The insulator has just enough extra anions to take the electrons of the faces' cut bonds. The channel is an unstrained, ordered cell of eight atoms, and not a random alloy. The insulator was melted and quenched between the faces by the learned potential PET-MAD, with every mass set to 25 u, under restraints that keep the channel whole, its back bonds free of anions, the anions apart and the film unpolarised. Then r²SCAN relaxed it for up to about eight steps at one k-point, with the channel's inner planes held, and lined up the two sides by the potentials at their atoms. The insulator's edges are medians over 6 cells of the glass alone, which PET-MAD quenched and r²SCAN relaxed. They are from PBE0 with 1/ε∞ of exact exchange, in one snapshot of PET-MAD's zero-point and 300 K vibrations. The channel's edges are HSE06's at r²SCAN's lattice, with the valence edge raised as spin–orbit coupling raises r²SCAN's. The code is our DFT code, but for the channel's lattice and spin–orbit shift and the glass's ε∞, which are VASP's.", "check_against_measurements": {"summary": "This method failed its check, against internal photoemission from one group on 12 channels and photoemission from seven groups on silicon. Between channels, a change in the insulator's conduction edge over the channel's valence edge was 0.68 eV off (root mean square), where 0.5 was allowed and predicting no change gives 0.70. A change of insulator was 0.69 eV off for electrons, against 0.64, and 0.87 for holes, against 0.92. Without silica, both were about twice as far off as predicting no change. Against internal photoemission, the conduction edges of insulators other than silica lay 0.5 eV too low on silicon, on average, and 0.5 eV too high on germanium. Barriers for holes were 0.7 eV too high on average, and Al₂O₃'s and HfO₂'s on silicon 0.9 to 2.3 eV too high. Nine of the alloy channels weren't compared, SiGe among them. The channel's gap, which the barrier for electrons subtracts, is unchecked, as are the density, the permittivity and the bonds.", "properties": {}}, "caveats": ["The potential feels no long-range field, and it sets where the ions near the interface end up, and so the interface's dipole. Melting eight pairs again in r²SCAN moved their mean barriers by up to 0.7 eV, and the standard errors leave that out.", "A stack has a gap if r²SCAN gives it over 0.3 eV at its one k-point. The others are averaged in, and the mean is unsound if they are the majority.", "By our own rule, a cell is partly crystallised if its cations' strongest Bragg peak is over half a perfect crystal's. Glassy ones have 0.15 to 0.4 of it, and some lie between.", "The hybrid's gaps of these glasses can miss those of real films by about 2 eV either way. Silica's is 9.9 eV against a measured 8.9 (Afanas'ev and Stesmans, 2000)."], "this_stack": {"electron_barrier_ev": 3.183, "hole_barrier_ev": 2.325, "r2scan_gap_at_one_k_point_ev": 2.039}, "mean_of_all_stacks": {"electron_barrier_ev": 2.255, "hole_barrier_ev": 3.254, "percent_with_a_gap": 100.0}, "partly_crystallised": false, "strongest_bragg_peak_of_the_cations": 0.314, "mean_atom_of_the_channel_faces": {"bonds_to_insulator_anions": 2.25, "bonds_to_insulator_cations": 0.312, "bonds_along_the_face": 0.0, "share_with_under_four_bonds": 0.062}, "largest_force_left_ev_angstrom": 0.11, "quench_ps": 13.8, "structure_from_learned_potential": {"lattice_angstrom": [[11.355, 0.0, 0.0], [0.0, 11.355, 0.0], [0.0, 0.0, 31.591]], "sites_fractional": [["Ga", 0.012, 0.9913, 0.4409], ["In", 0.215, 0.214, 0.4541], ["Ga", 0.004, 0.5087, 0.4336], ["In", 0.24, 0.7196, 0.4556], ["Ga", 0.524, 0.02, 0.4487], ["In", 0.7659, 0.2477, 0.451], ["Ga", 0.5428, 0.534, 0.4524], ["In", 0.7765, 0.7565, 0.4466], ["P", 0.1232, 0.3634, 0.4034], ["P", 0.3856, 0.1321, 0.4086], ["P", 0.1368, 0.8652, 0.4038], ["P", 0.3951, 0.6237, 0.4081], ["P", 0.6234, 0.3781, 0.4094], ["P", 0.8936, 0.1254, 0.4028], ["P", 0.6194, 0.8764, 0.407], ["P", 0.892, 0.6387, 0.3952], ["Ga", 0.0019, 0.2504, 0.3577], ["In", 0.2598, 0.0053, 0.3597], ["Ga", 0.011, 0.7597, 0.3563], ["In", 0.2581, 0.5013, 0.3606], ["Ga", 0.5016, 0.2569, 0.362], ["In", 0.7506, 0.0013, 0.3597], ["Ga", 0.5019, 0.7532, 0.361], ["In", 0.7505, 0.5004, 0.3594], ["P", 0.1144, 0.125, 0.3145], ["P", 0.3856, 0.375, 0.3145], ["P", 0.1144, 0.625, 0.3145], ["P", 0.3856, 0.875, 0.3145], ["P", 0.6144, 0.125, 0.3145], ["P", 0.8856, 0.375, 0.3145], ["P", 0.6144, 0.625, 0.3145], ["P", 0.8856, 0.875, 0.3145], ["Ga", 0.0, 0.0, 0.2696], ["In", 0.25, 0.25, 0.2696], ["Ga", 0.0, 0.5, 0.2696], ["In", 0.25, 0.75, 0.2696], ["Ga", 0.5, 0.0, 0.2696], ["In", 0.75, 0.25, 0.2696], ["Ga", 0.5, 0.5, 0.2696], ["In", 0.75, 0.75, 0.2696], ["P", 0.1144, 0.375, 0.2246], ["P", 0.3856, 0.125, 0.2246], ["P", 0.1144, 0.875, 0.2246], ["P", 0.3856, 0.625, 0.2246], ["P", 0.6144, 0.375, 0.2246], ["P", 0.8856, 0.125, 0.2246], ["P", 0.6144, 0.875, 0.2246], ["P", 0.8856, 0.625, 0.2246], ["Ga", 0.0, 0.25, 0.1797], ["In", 0.25, 0.0, 0.1797], ["Ga", 0.0, 0.75, 0.1797], ["In", 0.25, 0.5, 0.1797], ["Ga", 0.5, 0.25, 0.1797], ["In", 0.75, 0.0, 0.1797], ["Ga", 0.5, 0.75, 0.1797], ["In", 0.75, 0.5, 0.1797], ["P", 0.1144, 0.125, 0.1348], ["P", 0.3856, 0.375, 0.1348], ["P", 0.1144, 0.625, 0.1348], ["P", 0.3856, 0.875, 0.1348], ["P", 0.6144, 0.125, 0.1348], ["P", 0.8856, 0.375, 0.1348], ["P", 0.6144, 0.625, 0.1348], ["P", 0.8856, 0.875, 0.1348], ["Ga", 0.0032, 0.9981, 0.0908], ["In", 0.253, 0.2481, 0.09], ["Ga", 0.9954, 0.5038, 0.0906], ["In", 0.248, 0.7508, 0.0898], ["Ga", 0.5039, 0.0025, 0.0902], ["In", 0.75, 0.25, 0.0887], ["Ga", 0.495, 0.5059, 0.0905], ["In", 0.7517, 0.7498, 0.0898], ["P", 0.1197, 0.3887, 0.0472], ["P", 0.3888, 0.1209, 0.0437], ["P", 0.1207, 0.8813, 0.0445], ["P", 0.3789, 0.6271, 0.043], ["P", 0.6126, 0.3858, 0.0473], ["P", 0.8852, 0.1144, 0.0449], ["P", 0.6267, 0.8862, 0.0455], ["P", 0.8821, 0.6239, 0.0436], ["Ga", 0.0405, 0.2225, 0.018], ["In", 0.2795, 0.9753, 0.9969], ["Ga", 0.9973, 0.7588, 0.0034], ["In", 0.2408, 0.5096, 0.9938], ["Ga", 0.4733, 0.2823, 0.0076], ["In", 0.7617, 0.9883, 0.9896], ["Ga", 0.5091, 0.7549, 0.0069], ["In", 0.7338, 0.5123, 0.9979], ["Al", 0.547, 0.1401, 0.5275], ["Al", 0.7316, 0.7723, 0.8729], ["Al", 0.4604, 0.5942, 0.6913], ["O", 0.767, 0.7448, 0.6677], ["O", 0.617, 0.0142, 0.942], ["Al", 0.0928, 0.6294, 0.9168], ["Al", 0.8692, 0.2589, 0.6308], ["O", 0.4645, 0.9981, 0.5055], ["O", 0.843, 0.5185, 0.6759], ["O", 0.831, 0.1551, 0.7305], ["O", 0.5408, 0.2614, 0.9548], ["O", 0.3453, 0.5372, 0.8067], ["O", 0.0974, 0.5069, 0.6191], ["Al", 0.392, 0.346, 0.6957], ["Al", 0.049, 0.6172, 0.7599], ["O", 0.1172, 0.6983, 0.8008], ["Al", 0.884, 0.6557, 0.6935], ["Al", 0.7031, 0.6315, 0.5273], ["Al", 0.1349, 0.7752, 0.8491], ["Al", 0.324, 0.3323, 0.5426], ["Al", 0.3227, 0.8457, 0.657], ["O", 0.4853, 0.8693, 0.8033], ["O", 0.1103, 0.0705, 0.4794], ["Al", 0.5083, 0.9974, 0.8292], ["O", 0.8307, 0.8792, 0.6031], ["O", 0.1088, 0.5888, 0.4698], ["Al", 0.5059, 0.7239, 0.6074], ["O", 0.5945, 0.3835, 0.5936], ["O", 0.2291, 0.9864, 0.9355], ["O", 0.4433, 0.1418, 0.8172], ["Al", 0.2309, 0.4477, 0.6354], ["O", 0.2188, 0.8548, 0.7003], ["O", 0.3835, 0.9848, 0.6523], ["Al", 0.7503, 0.6782, 0.7756], ["Al", 0.9474, 0.8888, 0.9173], ["O", 0.4385, 0.9806, 0.8821], ["Al", 0.5831, 0.2234, 0.627], ["O", 0.8803, 0.4417, 0.4603], ["O", 0.9825, 0.2517, 0.8112], ["Al", 0.1214, 0.2519, 0.6922], ["O", 0.408, 0.2147, 0.7243], ["O", 0.4345, 0.5934, 0.5841], ["O", 0.3598, 0.5113, 0.6579], ["O", 0.1906, 0.6398, 0.872], ["Al", 0.1327, 0.1168, 0.9307], ["Al", 0.508, 0.2662, 0.8453], ["Al", 0.8765, 0.8923, 0.6583], ["O", 0.4309, 0.8563, 0.9684], ["O", 0.2331, 0.3488, 0.6801], ["Al", 0.4692, 0.0549, 0.7075], ["O", 0.972, 0.7805, 0.6752], ["O", 0.2394, 0.2135, 0.5214], ["O", 0.5186, 0.511, 0.9153], ["O", 0.7972, 0.417, 0.8508], ["O", 0.8478, 0.3962, 0.6072], ["Al", 0.1927, 0.9975, 0.7226], ["O", 0.5184, 0.9015, 0.7123], ["Al", 0.2595, 0.2723, 0.8555], ["Al", 0.8121, 0.1609, 0.5412], ["Al", 0.1026, 0.3301, 0.7902], ["O", 0.9824, 0.9934, 0.6403], ["Al", 0.641, 0.1679, 0.929], ["O", 0.8815, 0.2606, 0.5074], ["O", 0.5901, 0.785, 0.9012], ["O", 0.8693, 0.1482, 0.5919], ["Al", 0.0848, 0.1029, 0.6347], ["O", 0.9959, 0.0374, 0.922], ["Al", 0.8955, 0.8666, 0.5198], ["O", 0.4599, 0.457, 0.726], ["O", 0.542, 0.1042, 0.5843], ["Al", 0.5999, 0.378, 0.5383], ["O", 0.3204, 0.378, 0.595], ["Al", 0.7402, 0.5046, 0.6348], ["O", 0.0276, 0.2614, 0.9229], ["Al", 0.7253, 0.1207, 0.7754], ["O", 0.1923, 0.7969, 0.6252], ["Al", 0.0785, 0.4008, 0.9045], ["Al", 0.8746, 0.4164, 0.5142], ["O", 0.7668, 0.7522, 0.8221], ["O", 0.7326, 0.4737, 0.5287], ["O", 0.8941, 0.8564, 0.9692], ["O", 0.4436, 0.8581, 0.5827], ["O", 0.7328, 0.2691, 0.7971], ["O", 0.84, 0.1562, 0.8718], ["Al", 0.8476, 0.2719, 0.8347], ["O", 0.1535, 0.3843, 0.8562], ["O", 0.4805, 0.3167, 0.6519], ["O", 0.9168, 0.8812, 0.4652], ["O", 0.3314, 0.028, 0.746], ["O", 0.9917, 0.4873, 0.5426], ["Al", 0.3867, 0.5875, 0.5321], ["O", 0.4658, 0.6635, 0.7434], ["O", 0.1764, 0.1068, 0.6792], ["O", 0.5704, 0.0889, 0.6615], ["Al", 0.9649, 0.1329, 0.7619], ["O", 0.0685, 0.0244, 0.7512], ["O", 0.6723, 0.7733, 0.7419], ["Al", 0.4735, 0.522, 0.7773], ["O", 0.6766, 0.2341, 0.5383], ["Al", 0.954, 0.5111, 0.5998], ["Al", 0.9318, 0.9969, 0.585], ["Al", 0.2808, 0.9941, 0.8827], ["Al", 0.7998, 0.0193, 0.8461], ["O", 0.8921, 0.6473, 0.7509], ["O", 0.0626, 0.2616, 0.7413], ["O", 0.27, 0.4763, 0.5218], ["O", 0.2459, 0.2548, 0.7992], ["O", 0.218, 0.1439, 0.8829], ["O", 0.4659, 0.2799, 0.5266], ["O", 0.1466, 0.1483, 0.9853], ["Al", 0.6572, 0.8473, 0.6904], ["O", 0.8281, 0.6143, 0.6007], ["Al", 0.4702, 0.4563, 0.6194], ["O", 0.0294, 0.7759, 0.894], ["Al", 0.1705, 0.0708, 0.5324], ["Al", 0.7139, 0.1138, 0.6938], ["O", 0.3704, 0.3808, 0.9764], ["O", 0.8172, 0.9051, 0.8848], ["Al", 0.7442, 0.7538, 0.6097], ["O", 0.0948, 0.0877, 0.5797], ["Al", 0.5996, 0.6347, 0.923], ["O", 0.6364, 0.7, 0.572], ["Al", 0.1536, 0.817, 0.5702], ["O", 0.1696, 0.6844, 0.5446], ["O", 0.6584, 0.0348, 0.8251], ["O", 0.0979, 0.6272, 0.7079], ["Al", 0.3906, 0.8789, 0.5317], ["Al", 0.4548, 0.3784, 0.9277], ["O", 0.3752, 0.7338, 0.5066], ["O", 0.4226, 0.7263, 0.6579], ["O", 0.7451, 0.6333, 0.8993], ["O", 0.7638, 0.965, 0.6858], ["O", 0.6263, 0.1239, 0.4741], ["O", 0.1007, 0.4848, 0.7853], ["O", 0.5048, 0.4984, 0.5094], ["O", 0.9786, 0.5216, 0.8989], ["Al", 0.2046, 0.5598, 0.8227], ["O", 0.0996, 0.6758, 0.9706], ["O", 0.3919, 0.3135, 0.8806], ["Al", 0.6831, 0.4156, 0.8087], ["O", 0.5876, 0.5546, 0.6495], ["O", 0.1712, 0.4863, 0.9355], ["O", 0.0154, 0.8773, 0.5555], ["O", 0.8465, 0.0107, 0.5331], ["O", 0.532, 0.388, 0.8123], ["O", 0.6165, 0.6574, 0.9781], ["O", 0.7842, 0.1567, 0.9543], ["O", 0.243, 0.9295, 0.5408], ["O", 0.7302, 0.2314, 0.6538], ["O", 0.6066, 0.8462, 0.6331], ["Al", 0.3498, 0.1642, 0.772], ["Al", 0.5134, 0.979, 0.62], ["Al", 0.5193, 0.805, 0.7564], ["O", 0.2089, 0.9045, 0.8491], ["Al", 0.5151, 0.9082, 0.9243], ["Al", 0.1274, 0.5513, 0.5244], ["O", 0.6461, 0.6445, 0.4737], ["O", 0.0159, 0.2412, 0.6502], ["O", 0.6592, 0.5498, 0.7833], ["O", 0.8156, 0.7357, 0.5153], ["Al", 0.1208, 0.7516, 0.6768], ["O", 0.6117, 0.1018, 0.7385], ["Al", 0.8247, 0.4999, 0.8984], ["O", 0.7857, 0.4302, 0.9449], ["O", 0.8615, 0.0545, 0.7978], ["O", 0.6166, 0.2242, 0.8794], ["Al", 0.9048, 0.1658, 0.921]]}, "structure_after_r2scan": {"lattice_angstrom": [[11.355, 0.0, 0.0], [0.0, 11.355, 0.0], [0.0, 0.0, 31.591]], "sites_fractional": [["Ga", 0.0012, 0.989, 0.4415], ["In", 0.2068, 0.209, 0.4546], ["Ga", 0.9941, 0.5029, 0.4332], ["In", 0.2261, 0.7177, 0.4557], ["Ga", 0.5175, 0.023, 0.4519], ["In", 0.7599, 0.2483, 0.4503], ["Ga", 0.5277, 0.5317, 0.4521], ["In", 0.7649, 0.7529, 0.4458], ["P", 0.1187, 0.3605, 0.4035], ["P", 0.3802, 0.1316, 0.4095], ["P", 0.128, 0.864, 0.4042], ["P", 0.3847, 0.6256, 0.4076], ["P", 0.6136, 0.3756, 0.4096], ["P", 0.8878, 0.1255, 0.4026], ["P", 0.6115, 0.8789, 0.408], ["P", 0.8845, 0.6358, 0.395], ["Ga", 0.9993, 0.2482, 0.3576], ["In", 0.2563, 0.0019, 0.3606], ["Ga", 0.0066, 0.756, 0.3565], ["In", 0.2541, 0.498, 0.3609], ["Ga", 0.4978, 0.2541, 0.3621], ["In", 0.7468, 0.9983, 0.3602], ["Ga", 0.4981, 0.7521, 0.3614], ["In", 0.7445, 0.4951, 0.3598], ["P", 0.1144, 0.125, 0.3145], ["P", 0.3856, 0.375, 0.3145], ["P", 0.1144, 0.625, 0.3145], ["P", 0.3856, 0.875, 0.3145], ["P", 0.6144, 0.125, 0.3145], ["P", 0.8856, 0.375, 0.3145], ["P", 0.6144, 0.625, 0.3145], ["P", 0.8856, 0.875, 0.3145], ["Ga", 0.0, 0.0, 0.2696], ["In", 0.25, 0.25, 0.2696], ["Ga", 0.0, 0.5, 0.2696], ["In", 0.25, 0.75, 0.2696], ["Ga", 0.5, 0.0, 0.2696], ["In", 0.75, 0.25, 0.2696], ["Ga", 0.5, 0.5, 0.2696], ["In", 0.75, 0.75, 0.2696], ["P", 0.1144, 0.375, 0.2246], ["P", 0.3856, 0.125, 0.2246], ["P", 0.1144, 0.875, 0.2246], ["P", 0.3856, 0.625, 0.2246], ["P", 0.6144, 0.375, 0.2246], ["P", 0.8856, 0.125, 0.2246], ["P", 0.6144, 0.875, 0.2246], ["P", 0.8856, 0.625, 0.2246], ["Ga", 0.0, 0.25, 0.1797], ["In", 0.25, 0.0, 0.1797], ["Ga", 0.0, 0.75, 0.1797], ["In", 0.25, 0.5, 0.1797], ["Ga", 0.5, 0.25, 0.1797], ["In", 0.75, 0.0, 0.1797], ["Ga", 0.5, 0.75, 0.1797], ["In", 0.75, 0.5, 0.1797], ["P", 0.1144, 0.125, 0.1348], ["P", 0.3856, 0.375, 0.1348], ["P", 0.1144, 0.625, 0.1348], ["P", 0.3856, 0.875, 0.1348], ["P", 0.6144, 0.125, 0.1348], ["P", 0.8856, 0.375, 0.1348], ["P", 0.6144, 0.625, 0.1348], ["P", 0.8856, 0.875, 0.1348], ["Ga", 0.0017, 0.9984, 0.0901], ["In", 0.2516, 0.2482, 0.0895], ["Ga", 0.9947, 0.5028, 0.0902], ["In", 0.2476, 0.7503, 0.0894], ["Ga", 0.5024, 0.0024, 0.0898], ["In", 0.7506, 0.2487, 0.0882], ["Ga", 0.4943, 0.5053, 0.09], ["In", 0.7512, 0.7494, 0.0893], ["P", 0.1157, 0.3851, 0.0461], ["P", 0.3842, 0.1176, 0.0431], ["P", 0.1156, 0.8769, 0.0439], ["P", 0.3735, 0.622, 0.0423], ["P", 0.6082, 0.3815, 0.0468], ["P", 0.8811, 0.1107, 0.0435], ["P", 0.6211, 0.8821, 0.0449], ["P", 0.8779, 0.6194, 0.0428], ["Ga", 0.0365, 0.2193, 0.0156], ["In", 0.2716, 0.9721, 0.9961], ["Ga", 0.9924, 0.7535, 0.0021], ["In", 0.2314, 0.5073, 0.9916], ["Ga", 0.4651, 0.2808, 0.0069], ["In", 0.7516, 0.9824, 0.9886], ["Ga", 0.5017, 0.7506, 0.0061], ["In", 0.7255, 0.5095, 0.9969], ["Al", 0.5283, 0.1411, 0.5313], ["Al", 0.7181, 0.7631, 0.8712], ["Al", 0.4338, 0.5916, 0.691], ["O", 0.7426, 0.7365, 0.666], ["O", 0.6054, 0.0065, 0.9399], ["Al", 0.0802, 0.619, 0.9151], ["Al", 0.8471, 0.2529, 0.6307], ["O", 0.4496, 0.9987, 0.5071], ["O", 0.7973, 0.5033, 0.6722], ["O", 0.8117, 0.1459, 0.7309], ["O", 0.528, 0.2541, 0.9541], ["O", 0.3261, 0.526, 0.8045], ["O", 0.0717, 0.5016, 0.6198], ["Al", 0.3751, 0.3389, 0.692], ["Al", 0.0303, 0.6072, 0.7574], ["O", 0.0961, 0.6918, 0.7987], ["Al", 0.8472, 0.6374, 0.69], ["Al", 0.6825, 0.6289, 0.5258], ["Al", 0.1145, 0.7664, 0.8475], ["Al", 0.3055, 0.3332, 0.5424], ["Al", 0.2932, 0.8425, 0.6569], ["O", 0.4675, 0.8593, 0.8032], ["O", 0.0981, 0.0693, 0.4798], ["Al", 0.4897, 0.9884, 0.8284], ["O", 0.8079, 0.8697, 0.6027], ["O", 0.0946, 0.5877, 0.4688], ["Al", 0.4822, 0.7125, 0.6103], ["O", 0.5879, 0.4256, 0.5927], ["O", 0.2133, 0.9723, 0.9351], ["O", 0.4265, 0.1336, 0.8158], ["Al", 0.2062, 0.4424, 0.6354], ["O", 0.1886, 0.8504, 0.6997], ["O", 0.3604, 0.9789, 0.654], ["Al", 0.7332, 0.6665, 0.7743], ["Al", 0.9334, 0.8797, 0.9165], ["O", 0.4213, 0.9708, 0.8813], ["Al", 0.5621, 0.1994, 0.6298], ["O", 0.874, 0.4262, 0.4591], ["O", 0.9608, 0.2426, 0.8106], ["Al", 0.1005, 0.2442, 0.6925], ["O", 0.3902, 0.2069, 0.7213], ["O", 0.4039, 0.593, 0.5838], ["O", 0.3372, 0.5015, 0.6582], ["O", 0.1735, 0.6308, 0.8693], ["Al", 0.1194, 0.1049, 0.9307], ["Al", 0.49, 0.2577, 0.8442], ["Al", 0.8563, 0.8757, 0.6578], ["O", 0.4218, 0.8513, 0.9681], ["O", 0.2141, 0.336, 0.6776], ["Al", 0.4463, 0.0421, 0.7074], ["O", 0.9479, 0.7556, 0.6727], ["O", 0.2256, 0.2106, 0.5221], ["O", 0.5059, 0.5034, 0.914], ["O", 0.7787, 0.4092, 0.85], ["O", 0.8306, 0.3847, 0.6028], ["Al", 0.1696, 0.991, 0.7235], ["O", 0.4984, 0.8907, 0.7127], ["Al", 0.2422, 0.26, 0.855], ["Al", 0.7876, 0.1549, 0.5435], ["Al", 0.0841, 0.3222, 0.7919], ["O", 0.9632, 0.9781, 0.6403], ["Al", 0.6273, 0.1607, 0.9278], ["O", 0.855, 0.2546, 0.5092], ["O", 0.5768, 0.7771, 0.8996], ["O", 0.8495, 0.1372, 0.5935], ["Al", 0.06, 0.0936, 0.6355], ["O", 0.9807, 0.0289, 0.9222], ["Al", 0.876, 0.8642, 0.519], ["O", 0.4427, 0.4479, 0.7237], ["O", 0.5155, 0.0942, 0.5865], ["Al", 0.5854, 0.3812, 0.5396], ["O", 0.2985, 0.3794, 0.5943], ["Al", 0.7033, 0.4954, 0.6273], ["O", 0.0128, 0.2526, 0.9256], ["Al", 0.706, 0.1113, 0.7757], ["O", 0.167, 0.792, 0.6245], ["Al", 0.0629, 0.3899, 0.9045], ["Al", 0.8586, 0.4109, 0.5138], ["O", 0.7546, 0.7396, 0.8207], ["O", 0.716, 0.4701, 0.5239], ["O", 0.8844, 0.848, 0.9688], ["O", 0.4198, 0.8516, 0.5838], ["O", 0.7125, 0.2595, 0.7974], ["O", 0.8222, 0.1489, 0.8728], ["Al", 0.8273, 0.263, 0.8348], ["O", 0.1293, 0.364, 0.8554], ["O", 0.4677, 0.3128, 0.6466], ["O", 0.903, 0.8799, 0.4647], ["O", 0.3111, 0.0212, 0.7456], ["O", 0.9747, 0.4855, 0.5411], ["Al", 0.3678, 0.5883, 0.531], ["O", 0.4442, 0.6545, 0.7434], ["O", 0.1521, 0.0981, 0.68], ["O", 0.5509, 0.0726, 0.663], ["Al", 0.9454, 0.128, 0.763], ["O", 0.0487, 0.0189, 0.7534], ["O", 0.6531, 0.7618, 0.7414], ["Al", 0.4546, 0.5113, 0.7752], ["O", 0.6539, 0.233, 0.5482], ["Al", 0.9309, 0.5039, 0.5979], ["Al", 0.9086, 0.9874, 0.5855], ["Al", 0.2639, 0.9817, 0.8823], ["Al", 0.7813, 0.0122, 0.8468], ["O", 0.8718, 0.631, 0.7469], ["O", 0.0444, 0.2571, 0.7419], ["O", 0.253, 0.4748, 0.5201], ["O", 0.2291, 0.2458, 0.7985], ["O", 0.2033, 0.1316, 0.8828], ["O", 0.451, 0.2838, 0.5298], ["O", 0.1429, 0.1401, 0.9846], ["Al", 0.6359, 0.8378, 0.6903], ["O", 0.8032, 0.6062, 0.5979], ["Al", 0.4457, 0.4608, 0.6175], ["O", 0.0131, 0.7654, 0.8932], ["Al", 0.1534, 0.0696, 0.5337], ["Al", 0.6968, 0.101, 0.6947], ["O", 0.3621, 0.379, 0.976], ["O", 0.8031, 0.8956, 0.8841], ["Al", 0.7182, 0.7462, 0.6081], ["O", 0.0765, 0.0834, 0.5807], ["Al", 0.5866, 0.6275, 0.9218], ["O", 0.6112, 0.6958, 0.5701], ["Al", 0.1335, 0.8142, 0.5696], ["O", 0.1535, 0.6834, 0.543], ["O", 0.6395, 0.0249, 0.8262], ["O", 0.0965, 0.616, 0.7082], ["Al", 0.3725, 0.8776, 0.5324], ["Al", 0.4427, 0.37, 0.9263], ["O", 0.3594, 0.7347, 0.5056], ["O", 0.3885, 0.7225, 0.6588], ["O", 0.7323, 0.6262, 0.8985], ["O", 0.7462, 0.9527, 0.686], ["O", 0.616, 0.1286, 0.4789], ["O", 0.0805, 0.4772, 0.7854], ["O", 0.4887, 0.5013, 0.5094], ["O", 0.9642, 0.5117, 0.8988], ["Al", 0.1868, 0.5581, 0.8188], ["O", 0.0931, 0.6676, 0.969], ["O", 0.3742, 0.3047, 0.8799], ["Al", 0.6639, 0.4064, 0.8078], ["O", 0.5533, 0.5731, 0.6479], ["O", 0.1595, 0.4769, 0.9335], ["O", 0.9949, 0.8732, 0.555], ["O", 0.8232, 0.0055, 0.5334], ["O", 0.5126, 0.3788, 0.8109], ["O", 0.6066, 0.6518, 0.9768], ["O", 0.7691, 0.1499, 0.9548], ["O", 0.2243, 0.9272, 0.5408], ["O", 0.7084, 0.2182, 0.6535], ["O", 0.5822, 0.8371, 0.6335], ["Al", 0.3333, 0.1594, 0.7702], ["Al", 0.4876, 0.9655, 0.6205], ["Al", 0.5004, 0.7942, 0.7564], ["O", 0.1899, 0.8946, 0.8484], ["Al", 0.5027, 0.9007, 0.9228], ["Al", 0.1106, 0.55, 0.5234], ["O", 0.6321, 0.6424, 0.4713], ["O", 0.9913, 0.2316, 0.6516], ["O", 0.6409, 0.54, 0.7822], ["O", 0.7961, 0.7337, 0.5143], ["Al", 0.0987, 0.7392, 0.6761], ["O", 0.5926, 0.0906, 0.7391], ["Al", 0.81, 0.4921, 0.8973], ["O", 0.7715, 0.4232, 0.944], ["O", 0.8416, 0.0475, 0.7986], ["O", 0.5989, 0.2196, 0.8787], ["Al", 0.8903, 0.1578, 0.9216]]}, "definitions": "The barrier for holes is the channel's valence edge less the insulator's, and that for electrons is the insulator's conduction edge less the channel's. By our own rule, the glass's valence edge passes over one filled level for every 20 anions, which in oxides usually puts it 0.2 to 0.7 eV under the highest, and with nitrogen can put it further. Its conduction edge passes over up to as many empty levels that are spread over fewer than ten atoms.", "run_times": ["r²SCAN and HSE06 on the channel's crystal in our DFT code (8 atoms): 85 s on 16 vCPUs (Intel Xeon).", "melt, quench and vibrations of the glass with PET-MAD, 6 runs (125 atoms): 1,840 to 2,189 s each on 4 vCPUs (Intel Xeon).", "r²SCAN relaxation of the glass in our DFT code, 6 runs (125 atoms): 111 to 282 s each on 16 vCPUs (AMD EPYC, Intel Xeon).", "levels of the glass in our DFT code, once with HSE06 and twice with dielectric-dependent PBE0, 6 runs (125 atoms): 141 to 354 s each on 16 vCPUs (AMD EPYC, Intel Xeon).", "melt and quench of the insulator on the channel with PET-MAD, 10 runs (255 atoms): 770 to 1,916 s each on 16 vCPUs (AMD EPYC, Intel Xeon).", "r²SCAN relaxation of the stack in our DFT code, 10 runs (255 atoms): 123 to 372 s each on 16 vCPUs (AMD EPYC)."]}